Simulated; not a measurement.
{"formula": "Sc3MnB7", "space_group": "Cmcm", "property": "plasma frequency and Fermi velocity", "method": {"name": "r²SCAN", "program": "The DFT code and BoltzTraP2 26.3.1", "known_error": "In our tests on 28 metals, its plasma frequencies missed the measured ones by 13% in the median and were mostly too high, most of all in the magnets Fe and FeSn, at 1.7 and 2.6 times the measured."}, "notes": ["BoltzTraP2 interpolated the bands from 504 irreducible k-points. The sums over the Fermi surface are at 300 K, without spin–orbit coupling. The plasma frequency is Drude's, unscreened. All electrons are taken to have one mean free path λ, which isn't calculated. Correlations that make electrons heavier are left out.", "These are the figures of the magnetic order that is given, and can change much with that order.", "The remaining notes are on the crystal's structure and ground state.", "r²SCAN can give a metal moments that are too large, or that the real one lacks, and can choose the wrong order."], "caution": "The crystal's structure or ground state is in some doubt; see the notes after the results.", "values": {"plasma_frequency_eV": 2.08, "rms_fermi_velocity_1e5_m_per_s": 2.3, "resistivity_times_mean_free_path_1e-16_ohm_m2": 29.6, "lowest_plasma_frequency_eV": 1.54, "highest_plasma_frequency_eV": 2.46, "resistivity_times_mean_free_path_along_best_axis_1e-16_ohm_m2": 23.5, "resistivity_times_mean_free_path_along_worst_axis_1e-16_ohm_m2": 53.1}, "structure": {"cell": {"a": 3.241, "b": 14.868, "c": 8.95}, "sites": [["Sc", "4c", 0, 0.2447, 0.25], ["Sc", "8f", 0, 0.1062, 0.5572], ["Mn", "4c", 0, 0.0514, 0.25], ["B", "4c", 0, 0.4482, 0.25], ["B", "8f", 0, 0.272, 0.533], ["B", "8f", 0, 0.368, 0.6508], ["B", "8f", 0, 0.4824, 0.5946]], "relaxed_in": "r²SCAN", "starting_structure": "a calculated one from the Alexandria database"}, "ground_state": {"method": "r²SCAN", "program": "dft", "energy_above_hull_meV_per_atom": 8, "magnetic_order": "antiferromagnetic", "kind_of_order_is_decided_in_this_method": false}, "notes_on_the_results": {"notes": ["The plasma frequency is 2.46 eV along a, 2.14 along b and 1.54 along c, with a root mean square of 2.08. On their own k-mesh, these sums have 0.31 states per eV and atom at the Fermi level.", "The resistivity times λ is 23.5 × 10⁻¹⁶ Ω m² along a, 25.1 along b and 53.1 along c, with a harmonic mean of 29.6.", "The remaining notes are on the crystal's structure and ground state.", "The magnetic order is undecided, since the lowest states are too close to rank with confidence."]}, "run_times": {"this_property": ["r²SCAN single point with band energies, 5 runs (22 atoms, 450 k-points, spin-polarised): from 63 s (bands at 88 k-points) to 2.8 min (bands at 320 k-points) on 16 vCPUs (AMD EPYC), summing to 9.8 min.", "BoltzTraP2, band interpolation and Boltzmann transport, 3 runs (22 atoms, 10 bands): from 3 s (88 irreducible k-points) to 6 s (504 irreducible k-points) on 4 vCPUs (AMD EPYC), summing to 13 s.", "Together these used 2.6 vCPU-hours."]}}